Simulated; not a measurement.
{"formula": "SrBeI4", "space_group": "P2_1/m", "property": "orbital make-up of the electronic states", "method": {"name": "r²SCAN+rVV10, with Löwdin's projections of the states", "program": "our DFT code", "known_error": "In our tests on 61 crystals, our DFT code and VASP agreed within 0.05 eV on a centre and 1 point on a share nine times in ten, but another choice of orbitals often changes a share by 10 to 60% of itself, and typically moves a centre by 0.1 eV, or by 0.3 for an early metal's d and 0.7 for a metal's p."}, "notes": ["Our DFT code projects the states on free atoms' orbitals, made orthogonal by Löwdin's method, and our own script averages over energy, so counts and shares are approximate.", "A shell's centre is the mean energy of the middle 80% of its filled states, over all its element's atoms, and its marks are the means around their 10% and 90% points. Its count includes its share of the bonds, so a formally empty shell has one too.", "Energies are from the valence-band top, and states are counted down to −17 eV. A shell may have gaps between its marks, so its centre is a mean and needn't be a level. Weight in a distant band can pull a mark far out, and the centre too.", "The shares of the highest filled and the lowest empty state are means over any states that are degenerate with them. Those within 0.3 eV can differ, since a flatter band nearby can outweigh that state.", "The rest of the states lies in shells that aren't named, such as most elements' outer s, or in no orbital, as between the atoms. Most metals' empty p shells aren't projected on, so their neighbours' counts and shares take in part of that weight.", "The empty d shell of Sr is projected on for the shares, and not for the counts.", "The d shell of Sr is wide enough to take in part of the neighbours' states, so its weight in the filled states can be too high.", "These states are calculated without spin–orbit coupling, which would split I 5p.", "The remaining notes are on the crystal's structure and ground state.", "The gap of a halide in r²SCAN+rVV10 is typically 25 to 35% too narrow, by our tests.", "With spin–orbit coupling a gap in r²SCAN+rVV10 is usually too narrow, so it needn't be nearer the real one than the gap without."], "structure": {"cell": {"a": 7.394, "b": 7.801, "c": 8.002, "beta": 91.34}, "sites": [["Sr", "2e", 0.2059, 0.25, 0.4384], ["Be", "2e", 0.7024, 0.25, 0.2947], ["I", "2e", 0.4474, 0.25, 0.1096], ["I", "2e", 0.6242, 0.25, 0.5903], ["I", "4f", 0.1023, 0.5038, 0.7581]], "relaxed_in": "r²SCAN+rVV10", "starting_structure": "a calculated one from the Alexandria database"}, "values": {"filled_shells": {"I 5p": {"electrons_per_atom": 5.4, "centre_eV": -1.55, "lower_mark_eV": -3.2, "upper_mark_eV": -0.5}}, "shares_within_0.3_eV_of_the_valence_band_top_percent": {"I 5p": 97, "Sr 4d": 2, "the rest": 1}, "shares_within_0.3_eV_of_the_conduction_band_bottom_percent": {"Sr 4d": 57, "I 5p": 7, "the rest": 36}, "shares_of_the_highest_filled_state_percent": {"I 5p": 98, "Sr 4d": 2}, "shares_of_the_lowest_empty_state_percent": {"Sr 4d": 58, "I 5p": 6, "the rest": 36}}, "ground_state": {"method": "r²SCAN+rVV10", "program": "our DFT code", "energy_above_hull_meV_per_atom": 9, "magnetic_order": "none"}, "run_times": {"this_property": ["Our DFT code, r²SCAN+rVV10 single point with density of states, 2 runs (12 atoms, 4×4×4 k-mesh, 392-point k-mesh for the density of states): 24 to 45 s each on 16 vCPUs.", "Of these, the runs added for the analysis of the shells (methods run: r²SCAN+rVV10) used 12 vCPU-minutes.", "Of these, the runs added for the analysis of the band edges (methods run: r²SCAN+rVV10) used 6.4 vCPU-minutes.", "A calculation may also rest on runs that weren't added for it."]}}